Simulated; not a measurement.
{"formula": "YNiIrSi2", "space_group": "I-4m2", "property": "magnetic ground state among collinear orders", "method": {"name": "r²SCAN", "program": "dft", "known_error": "On metals of V to Ni other than oxides and halides in our tests, it told rightly whether a magnet has a net moment or is an antiferromagnet in 82 of 96, made strong magnets' net moments 14% too large on average, and gave moments to 13 of 22 that have no magnetic order. Its competing phases and elements may have used any of our builds. Put on one zero, their energies agreed within 0.13 meV per atom in nine of ten, but about one magnetic run in fifty ended in another state."}, "notes": ["The moments are spins alone, and a site's is that within a sphere whose radius is about 0.4 of its atom's shortest bond.", "The values with spin–orbit coupling rest on a further run, with no atom moved and the spins started along c. All the others leave it out.", "Plain r²SCAN's moments in the antiferromagnetic metals that we tested were about right where the measured ones are large, but 1 to 2 μB too high where those are about 2 μB or less. Plain r²SCAN also gives moments, small or large, to many metals that have no magnetic order."], "caution": "Some of these results are doubtful; see the notes after them.", "structure": {"cell": {"a": 3.975, "c": 9.921}, "sites": [["Y", "2a", 0, 0, 0], ["Ni", "2c", 0, 0.5, 0.25], ["Ir", "2d", 0, 0.5, 0.75], ["Si", "4e", 0, 0, 0.3782]], "relaxed_in": "r²SCAN", "starting_structure": "a calculated one from the Open Quantum Materials Database"}, "values": {"magnetic_order": "antiferromagnetic", "kind_of_order_is_decided_in_this_method": true, "net_moment_μB_per_formula_unit": 0.0, "site_moments_μB": {"Ni": [0.41, -0.41], "Ir": [0.14, -0.14]}, "with_spin_orbit": {"sizes_of_spin_moments_μB": {"Ni": 0.4}}, "without_it_on_the_same_k_points": {"sizes_of_spin_moments_μB": {"Ni": 0.41}}, "list_of_orders": [{"order": "the ground state's order (spins opposed in none of the Ni–Ni pairs at 3.97 Å and all at 5.70 Å)", "energy_meV_per_magnetic_atom": -6.0}, {"order": "spins opposed in all of the Ni–Ni pairs at 3.97 Å and half at 5.70 Å", "energy_meV_per_magnetic_atom": -5.3}, {"order": "parallel spins", "energy_meV_per_magnetic_atom": 0}, {"order": "no moments", "energy_meV_per_magnetic_atom": 13.2}]}, "ground_state": {"method": "r²SCAN", "program": "dft", "energy_above_hull_meV_per_atom": 35}, "notes_on_the_results": {"notes": ["By their coarse meshes of k-points, the list's energies can be several meV off.", "Spins are parallel out to 5.62 Å, and opposed in all of the Ni–Ni pairs at 5.70 Å and in none at 7.95 Å. The spins form alternating (001) layers, 5.0 Å apart. DFT often gives a metal weak moments that the real one lacks, so this one's may not be real.", "This is the lowest state found from six collinear starts. The list's distances and energies, per Ni, are from rougher runs with fewer k-points, on the structure relaxed from parallel spins. With the full k-points, and relaxed only where that promised a gain, this state lies 5.5 meV per Ni below parallel spins. Relaxing this order promised next to no gain, so its structure is the one to which the parallel start relaxed. The list leaves out further states, from +14.0 up."]}}